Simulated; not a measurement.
{"property": "formation energy and charge levels of a defect in a 2D semiconductor or insulator", "host": "monolayer MoSe₂ (2H)", "formula": "MoSe2", "defect": "Cr on a site of Mo beside O on a site of Se", "symbol": "Cr_Mo–O_Se", "series": ["Atoms on a site of Mo, beside O on a site of Se, in monolayer MoSe₂, with what is put in changing", "Monolayers with Cr on the site of a cation beside O on the site of an anion, with the host changing"], "method": "Plane-wave PAW DFT in our DFT code, on a free-standing monolayer that repeats only in its plane, with no symmetry and no vibrations. r²SCAN+rVV10 made 78 rough relaxations in a cell of 48 sites at one k-point, from different sites, remade bonds, random moves and net spins, and from the lowest neutral shapes among 120 relaxations in a learned potential. The search had no starts from the learned potential PET-MAD. In 3,051 other cases its starts gave a neutral form over 0.1 eV (4% of a typical gap) below the other first starts' in 1.0%, and such a form of another defect in 2.4%. That test covered only neutral states. r²SCAN+rVV10 relaxed the lowest few at each charge in the main cell of 108 sites at Γ, and HSE06, which has no dispersion here, relaxed the lowest few of those, and each charge's shape at the next. r²SCAN+rVV10 also tried HSE06's lowest. rev-vdW-DF2 relaxed only r²SCAN+rVV10's lowest, or failing that HSE06's. Each of these three functionals has its own lattice, which is held. Forces were brought under 0.025 eV/Å. The charges from −2 to +2 were tried. The screened hybrid is a single point on HSE06's structure. It is r²SCAN with a share of exact exchange that follows the sheet's calculated screening, from 6% at short range to 100% at long range. Spin–orbit coupling is only in the values that name it, which are single points with any moment along the normal. Each listed charge's lowest state in the main cell was tested by our DFT code's search for lower electronic states. A charged cell is corrected to a lone defect by our own form of the dielectric-slab correction (after Komsa and others, Phys. Rev. X 4, 031044), with r²SCAN+rVV10's static polarisabilities and the far atoms' potentials.", "lab_check_and_known_error": "This kind missed its lab check for levels, sites and ionisation energies, and passed it for the type of doping. The levels were measured by tunnelling in Mo and W dichalcogenides on substrates, while these sheets are free, and are themselves uncertain by 0.1 to 0.35 eV. With spin–orbit shifts added, HSE06's one-electron levels missed 21 measured depths by 0.30 eV on average (14% of the gap, against a mark of 10%), mostly by being shallower, and ordered 87% of clearly different pairs rightly. Its charge transition levels missed 12 by 0.29 eV (15%), the screened hybrid's by 0.27 (14%), and both ordered only 55% rightly. HSE06 had the measured type of doping in 24 of 26 cases, and the site, shape or spin in 10 of 14, some of them measured on thicker crystals, and two hosts' ionisation energies missed by 3% on average. Before doubtful measurements were set aside those were 25 of 29, 10 of 15 and, for three hosts, 6%. No formation energy was checked against a measurement. In r²SCAN+rVV10, and mostly in Mo and W dichalcogenides, a cell about twice as large moved formation energies and levels by 0.02 eV on average (under 1% of the mean energy or gap), though a shallow carrier's can move by 0.2. In that functional VASP repeated 49 formation energies to 0.02 eV on average (0.7% of their mean size), and 99 levels to under 0.01 eV (0.3% of the gap). In 59 cases from across this kind, a search with three times the starts found an HSE06 state that was over 0.1 eV lower (4% of a typical gap) at 10 of 195 charges, by up to 0.85 eV, though at none in a Mo or W dichalcogenide.", "definitions": "A defect counts as named while its guests stay near their sites and no other atom leaves its own by most of a bond. Other defects of the same atoms, such as swaps, weren't searched in full. Charge transition levels are thermodynamic, between the lowest shapes and spins found at each charge, and include the weakly screened energy of charging a sheet in vacuum. Of the band gaps, only the screened hybrid's and G₀W₀'s have that energy too, so a level just beyond another method's edge (a negative depth) can be inside a free sheet's gap. The screened hybrid's depths can be a few tenths of an eV too large, as its gap is mostly wider than G₀W₀'s and lacks spin–orbit coupling. A substrate or a dielectric would narrow the gap, and make donors and acceptors shallower. A carrier spreads over the cell if its mean weight on the outer half of the atoms is over 60% of that on all. A charge that is only such a carrier isn't counted, and a method that doesn't hold a charge has no value for its levels. A defect that is positive at mid-gap acts as a donor, and one that is negative as an acceptor, while a neutral one may still be a deep trap. There two charges are given where a level lies within 0.1 eV, and a neutral defect's spread carrier counts as given up. The screening length is 2π times the in-plane polarisability. One-electron levels are Kohn–Sham eigenvalues above that method's valence band, aligned by the far atoms with no charge correction. They're among the ten bands on either side of the last filled one, less those that spread over the cell. Without spin or spin–orbit coupling each holds two electrons. HSE06's solid reservoirs have r²SCAN+rVV10's cells, which are scaled to its own minimum unless they hold layers, chains or molecules. In a limit that is rich in one of the host's elements, the monolayer sets the other's, and no further compound is considered. A method in which the monolayer is unstable against its elements has no such limits. Heights count from the bent sheet, and nearest atoms are in Å from the defect's middle, with z along the normal. Moments are Hirshfeld's. A small v is a vacancy.", "notes": ["The functionals differ over magnetic metals, and HSE06 suits them least, so formation energies from metallic Cr are less sure, though the levels don't rest on that. In HSE06, r²SCAN+rVV10 and rev-vdW-DF2 that metal has 3.2, 2.4 and 0.7 μB, and a cohesion of 2.8, 3.7 and 4.3 eV an atom.", "Cr_Mo–O_Se(+1) has opposed moments in HSE06, which favours them, so it may be a broken-symmetry stand-in for the true spin state. Its largest moment is 2.5 μB there, and 1.8 in r²SCAN+rVV10.", "Cr_Mo–O_Se(0) has opposed moments in HSE06, which favours them, so it may be a broken-symmetry stand-in for the true spin state. Its largest moment is 2.4 μB there, and 1.7 in r²SCAN+rVV10.", "Cr_Mo–O_Se(0) ended with other moments in rev-vdW-DF2 than it started with.", "Cr_Mo–O_Se(-1) has opposed moments in HSE06, which favours them, so it may be a broken-symmetry stand-in for the true spin state. Its largest moment is 2.5 μB there, and 1.9 in r²SCAN+rVV10.", "Cr_Mo–O_Se(-2) has opposed moments in HSE06, which favours them, so it may be a broken-symmetry stand-in for the true spin state. Its largest moment is 2.5 μB there, and 2.2 in r²SCAN+rVV10.", "At the charge +2, HSE06 didn't hold a further hole at the defect.", "In the screened hybrid the charge +1 is stable over less than 0.15 eV, which is within the method's error."], "host_values": {"lattice_constants_Å": {"HSE06": [3.281], "r²SCAN+rVV10": [3.304], "rev-vdW-DF2": [3.304]}, "bonds_in_HSE06_Å": {"Mo–Se": [2.51]}, "band_gap_eV": {"HSE06": 1.98, "screened hybrid": 2.44, "r²SCAN+rVV10": 1.57, "rev-vdW-DF2": 1.49, "r²SCAN+rVV10 with spin–orbit coupling": 1.46, "G₀W₀ from r²SCAN, on HSE06's structure": 2.18}, "valence_band_from_the_vacuum_eV": {"HSE06": -5.72, "screened hybrid": -5.99, "r²SCAN+rVV10": -5.58, "rev-vdW-DF2": -5.53, "r²SCAN+rVV10 with spin–orbit coupling": -5.48}, "static_screening_length_in_r²SCAN+rVV10_Å": 49.5, "carriers_trapped_by_the_perfect_sheet": {"about": "In the same cells and methods, the sheet with no defect was searched for a pair of holes or of electrons that traps itself, from joined atoms and broken bonds, and in HSE06 for a single carrier, from a few distortions. A positive depth means that they are lower trapped than in the band, and a negative one that the state is metastable. No barrier to trapping was calculated, and none of this was checked against a measurement.", "states": [{"carriers": "an electron", "structure_in_HSE06": "No bond is made or broken. The largest moment is 0.53 μB, on Mo.", "transition": "(0/-1)", "below_the_conduction_band_eV": {"HSE06": -0.29, "screened hybrid": -0.07}}]}, "formation_energy_eV_per_formula_unit": {"HSE06": -2.31, "r²SCAN+rVV10": -2.05, "rev-vdW-DF2": -1.85}}, "formation_energy_when_neutral_eV": {"from bcc Cr, O₂ gas, bcc Mo and solid Se (P3_121)": {"HSE06": 0.34, "r²SCAN+rVV10": -0.52, "rev-vdW-DF2": -0.86}, "on the two limits": "They are lower bounds, since a guest's own compounds with the host's elements may form first, which can raise them by several eV.", "Mo-rich, with Cr from bcc Cr and O from O₂ gas": {"HSE06": -0.81, "r²SCAN+rVV10": -1.54, "rev-vdW-DF2": -1.78}, "Se-rich, with Cr from bcc Cr and O from O₂ gas": {"HSE06": -1.97, "r²SCAN+rVV10": -2.56, "rev-vdW-DF2": -2.71}}, "energy_to_part_it_into_its_two_neutral_defects_eV": {"HSE06": 0.01, "r²SCAN+rVV10": -0.03, "rev-vdW-DF2": -0.07}, "charge_with_the_Fermi_level_at_mid_gap": {"HSE06": "0", "screened hybrid": "0", "r²SCAN+rVV10": "0", "rev-vdW-DF2": "0"}, "charges_stable_within_the_gap": {"HSE06": [0, -1], "screened hybrid": [1, 0, -1]}, "charge_transition_levels": [{"transition": "(+1/0)", "from_the_vacuum_eV": {"HSE06": -5.86, "screened hybrid": -5.86, "r²SCAN+rVV10": -5.82}, "above_the_valence_band_eV": {"HSE06": -0.14, "screened hybrid": 0.13, "r²SCAN+rVV10": -0.24}, "below_the_conduction_band_eV": {"HSE06": 2.11, "screened hybrid": 2.31, "r²SCAN+rVV10": 1.81}}, {"transition": "(0/-1)", "from_the_vacuum_eV": {"HSE06": -4.41, "screened hybrid": -4.36, "r²SCAN+rVV10": -4.37, "rev-vdW-DF2": -4.15, "r²SCAN+rVV10 with spin–orbit coupling": -4.37}, "above_the_valence_band_eV": {"HSE06": 1.32, "screened hybrid": 1.62, "r²SCAN+rVV10": 1.21, "rev-vdW-DF2": 1.38, "r²SCAN+rVV10 with spin–orbit coupling": 1.12}, "below_the_conduction_band_eV": {"HSE06": 0.66, "screened hybrid": 0.81, "r²SCAN+rVV10": 0.36, "rev-vdW-DF2": 0.11, "r²SCAN+rVV10 with spin–orbit coupling": 0.35}}, {"transition": "(-1/-2)", "from_the_vacuum_eV": {"HSE06": -3.38, "screened hybrid": -3.32, "r²SCAN+rVV10": -3.33, "rev-vdW-DF2": -3.19, "r²SCAN+rVV10 with spin–orbit coupling": -3.33}, "above_the_valence_band_eV": {"HSE06": 2.34, "screened hybrid": 2.67, "r²SCAN+rVV10": 2.25, "rev-vdW-DF2": 2.34, "r²SCAN+rVV10 with spin–orbit coupling": 2.15}, "below_the_conduction_band_eV": {"HSE06": -0.36, "screened hybrid": -0.23, "r²SCAN+rVV10": -0.68, "rev-vdW-DF2": -0.85, "r²SCAN+rVV10 with spin–orbit coupling": -0.69}, "notes_on_the_results": {"caution": ["In HSE06 and the screened hybrid the perfect sheet's own level for trapped electrons is deeper than this one or within 0.2 eV of it, so in this step the defect holds them little better, if at all."]}}], "agreement_of_the_methods": "HSE06, r²SCAN+rVV10 and rev-vdW-DF2 disagree on the sign of the formation energy from the elements, and span 1.20 eV, or 140% of the largest. HSE06, screened hybrid, r²SCAN+rVV10 and rev-vdW-DF2 agree on its charge at mid-gap. From the vacuum, the 3 functionals' (+1/0) levels span 0.04 eV, or 2% of HSE06's gap. From the vacuum, the 4 functionals' (0/-1) levels span 0.26 eV, or 13% of HSE06's gap. From the vacuum, the 4 functionals' (-1/-2) levels span 0.19 eV, or 10% of HSE06's gap.", "states": [{"charge": 1, "method": "HSE06", "net_spin_μB": 1, "structure": "One Cr lies 0.18 Å sideways from a site of Mo, with 1 O at 1.95 Å, 5 Se at 2.49 and 2.52 (×4) Å and 6 Mo at 3.03 (×2), 3.31 (×2) and 3.46 (×2) Å. One O lies 0.72 Å inwards from a site of Se, with 1 Cr at 1.95 Å and 2 Mo at 2.04 Å. The two sites are 2.52 Å apart. The Cr and the O are 1.94 Å apart.", "largest_moments_μB": ["Cr 2.47", "Mo -0.29", "Mo -0.29", "Mo -0.26", "Mo -0.26", "Se -0.15", "Se -0.13"], "Bader_charges_e": ["Cr +1.21", "O -1.12"], "one_electron_levels_in_the_gap_eV": {"HSE06": ["0.93: up, empty, 53% on Mo, 33% on Se, 13% on Cr", "1.40: up, empty, 52% on Mo, 33% on Se, 14% on Cr", "1.44: up, empty, 58% on Mo, 27% on Se, 12% on Cr", "0.47: down, empty, 62% on Mo, 31% on Se, 6% on Cr", "1.79: down, empty, 81% on Mo, 18% on Se"]}, "charge_correction_eV": 0.68, "nearest_atoms": ["Cr 0.00 -0.85 -0.09", "O 0.00 0.85 0.85", "Mo -1.54 1.76 -0.13", "Mo 1.54 1.76 -0.13", "Se 1.60 -1.90 1.55", "Se -1.60 -1.90 1.55", "Se 0.00 0.84 -1.92", "Se 1.64 -1.96 -1.65", "Se -1.64 -1.96 -1.65", "Se 3.18 0.88 1.59", "Se -3.18 0.88 1.59", "Se -1.60 3.63 1.58", "Se 1.60 3.62 1.58", "Mo 3.30 -1.01 -0.05", "Mo -3.30 -1.01 -0.05", "Mo 1.69 -3.87 -0.02", "Mo -1.69 -3.87 -0.02", "Mo 0.00 4.63 -0.06"], "next_states_found": [{"higher_by_eV": {"HSE06": 0.32}, "net_spin_μB": 3, "structure": "One Cr lies 0.06 Å along the normal and 0.29 Å sideways from a site of Mo, with 1 O at 1.97 Å, 5 Se at 2.48, 2.51 (×2), 2.54 and 2.57 Å and 4 Mo at 2.97, 3.02, 3.25 and 3.35 Å. One O lies 0.72 Å inwards and 0.10 Å sideways from a site of Se, with 1 Cr at 1.97 Å and 2 Mo at 2.01 and 2.04 Å. The two sites are 2.51 Å apart. The Cr and the O are 1.96 Å apart."}]}, {"charge": 0, "method": "HSE06", "net_spin_μB": 0, "structure": "One Cr lies 0.06 Å along the normal and 0.18 Å sideways from a site of Mo, with 1 O at 1.98 Å, 5 Se at 2.49 (×3) and 2.51 (×2) Å and 6 Mo at 3.04 (×2), 3.29 (×2) and 3.45 (×2) Å. One O lies 0.72 Å inwards from a site of Se, with 1 Cr at 1.98 Å and 2 Mo at 2.03 Å. The two sites are 2.52 Å apart. The Cr and the O are 1.97 Å apart.", "largest_moments_μB": ["Cr 2.41", "Mo -0.35", "Mo -0.35", "Mo -0.31", "Mo -0.31", "Mo -0.24", "Mo -0.24"], "Bader_charges_e": ["Cr +1.21", "O -1.12"], "one_electron_levels_in_the_gap_eV": {"HSE06": ["1.41: up, empty, 56% on Mo, 31% on Se, 12% on Cr", "1.56: up, empty, 61% on Mo, 26% on Se, 11% on Cr", "1.69: up, empty, 47% on Mo, 35% on Se, 16% on Cr"], "r²SCAN+rVV10 with spin–orbit coupling": ["0.94: empty", "1.11: empty", "1.28: empty"]}, "nearest_atoms": ["Cr 0.00 -0.86 -0.12", "O 0.00 0.86 0.85", "Mo -1.53 1.76 -0.13", "Mo 1.53 1.76 -0.13", "Se 1.56 -1.89 1.54", "Se -1.56 -1.89 1.54", "Se 0.00 0.85 -1.92", "Se 1.61 -1.97 -1.67", "Se -1.61 -1.97 -1.67", "Se 3.18 0.87 1.58", "Se -3.18 0.87 1.58", "Se -1.60 3.62 1.58", "Se 1.60 3.62 1.58", "Mo 3.29 -1.02 -0.05", "Mo -3.29 -1.02 -0.05", "Mo 1.65 -3.89 -0.02", "Mo -1.65 -3.89 -0.02", "Mo 0.00 4.63 -0.06"], "next_states_found": [{"higher_by_eV": {"HSE06": 0.3}, "net_spin_μB": 2, "structure": "One Cr lies 0.06 Å along the normal and 0.30 Å sideways from a site of Mo, with 1 O at 1.95 Å, 5 Se at 2.45, 2.52 (×2) and 2.54 (×2) Å and 4 Mo at 2.96 (×2) and 3.29 (×2) Å. One O lies 0.70 Å inwards and 0.08 Å sideways from a site of Se, with 1 Cr at 1.95 Å and 2 Mo at 2.03 Å. The two sites are 2.52 Å apart. The Cr and the O are 1.96 Å apart."}]}, {"charge": -1, "method": "HSE06", "net_spin_μB": 1, "structure": "One Cr lies 0.07 Å along the normal and 0.30 Å sideways from a site of Mo, with 1 O at 1.97 Å, 5 Se at 2.46, 2.49 (×2) and 2.52 (×2) Å and 4 Mo at 2.98 (×2) and 3.28 (×2) Å. One O lies 0.70 Å inwards and 0.09 Å sideways from a site of Se, with 1 Cr at 1.97 Å and 2 Mo at 2.02 Å. The two sites are 2.52 Å apart. The Cr and the O are 1.96 Å apart.", "largest_moments_μB": ["Cr 2.45", "Mo -0.28", "Mo -0.28", "Mo -0.24", "Mo -0.24", "Se -0.12", "Se -0.12"], "Bader_charges_e": ["Cr +1.22", "O -1.12"], "one_electron_levels_in_the_gap_eV": {"HSE06": ["0.61: up, filled, 60% on Mo, 30% on Se, 9% on Cr", "1.67: up, empty, 60% on Mo, 25% on Se, 13% on Cr", "1.96: up, empty, 46% on Mo, 37% on Se, 16% on Cr", "0.04: down, filled, 67% on Mo, 26% on Se, 5% on Cr", "0.38: down, filled, 65% on Mo, 30% on Se"], "r²SCAN+rVV10 with spin–orbit coupling": ["0.35: filled", "0.67: filled", "1.25: empty"]}, "charge_correction_eV": 0.73, "nearest_atoms": ["Cr 0.00 -0.84 -0.14", "O 0.00 0.84 0.87", "Mo -1.53 1.71 -0.14", "Mo 1.53 1.71 -0.14", "Se -1.51 -1.99 1.52", "Se 1.51 -1.99 1.52", "Se -1.56 -2.08 -1.65", "Se 1.56 -2.08 -1.64", "Se 0.00 0.83 -1.94", "Se 3.16 0.77 1.57", "Se -3.16 0.77 1.57", "Se 1.60 3.55 1.58", "Se -1.60 3.55 1.58", "Mo -3.27 -1.13 -0.06", "Mo 3.27 -1.13 -0.06", "Mo -1.61 -4.04 -0.01", "Mo 1.61 -4.04 -0.01", "Mo 0.00 4.56 -0.07"], "next_states_found": [{"higher_by_eV": {"HSE06": 0.44}, "net_spin_μB": 3, "structure": "One Cr lies 0.07 Å along the normal and 0.29 Å sideways from a site of Mo, with 1 O at 1.95 Å, 5 Se at 2.45, 2.52 (×2) and 2.54 (×2) Å and 4 Mo at 2.97 (×2) and 3.29 (×2) Å. One O lies 0.71 Å inwards and 0.07 Å sideways from a site of Se, with 1 Cr at 1.95 Å and 2 Mo at 2.03 Å. The two sites are 2.52 Å apart. The Cr and the O are 1.95 Å apart."}]}, {"charge": -2, "method": "HSE06", "net_spin_μB": 2, "structure": "One Cr lies 0.07 Å along the normal and 0.29 Å sideways from a site of Mo, with 1 O at 1.96 Å, 5 Se at 2.48 (×3), 2.50 and 2.52 Å and 4 Mo at 2.95, 3.05, 3.24 and 3.43 Å. One O lies 0.71 Å inwards and 0.07 Å sideways from a site of Se, with 1 Cr at 1.96 Å and 2 Mo at 2.04 Å. The two sites are 2.51 Å apart. The Cr and the O are 1.96 Å apart.", "largest_moments_μB": ["Cr 2.51", "Mo 0.47", "Mo -0.43", "Mo -0.21", "Mo 0.10", "Se -0.10", "Se -0.09"], "Bader_charges_e": ["Cr +1.26", "O -1.13"], "one_electron_levels_in_the_gap_eV": {"HSE06": ["0.72: up, filled, 57% on Mo, 31% on Se, 11% on Cr", "1.01: up, filled, 60% on Mo, 28% on Se, 10% on Cr", "0.20: down, filled, 65% on Mo, 27% on Se, 6% on Cr", "0.37: down, filled, 63% on Mo, 29% on Se, 5% on Cr", "0.51: down, filled, 63% on Mo, 30% on Se, 5% on Cr"], "r²SCAN+rVV10 with spin–orbit coupling": ["0.12: filled", "0.28: filled", "0.47: filled", "0.81: filled", "1.13: filled"]}, "charge_correction_eV": 2.92, "nearest_atoms": ["Cr -0.04 -0.84 -0.14", "O 0.04 0.84 0.86", "Mo -1.50 1.72 -0.14", "Mo 1.58 1.74 -0.14", "Se 1.54 -1.95 1.49", "Se -1.51 -1.98 1.52", "Se 1.59 -2.03 -1.63", "Se 0.04 0.84 -1.96", "Se -1.56 -2.07 -1.66", "Se -3.13 0.78 1.56", "Se 3.21 0.78 1.56", "Se -1.56 3.56 1.58", "Se 1.64 3.57 1.58", "Mo -3.26 -1.12 -0.06", "Mo 1.66 -4.01 -0.02", "Mo -1.59 -4.03 -0.02", "Mo 3.38 -1.12 -0.06", "Mo 0.04 4.57 -0.07"], "next_states_found": [{"higher_by_eV": {"HSE06": 0.33}, "net_spin_μB": 0, "structure": "One Cr lies 0.07 Å along the normal and 0.30 Å sideways from a site of Mo, with 1 O at 1.97 Å, 5 Se at 2.48 (×2), 2.50, 2.52 and 2.54 Å and 4 Mo at 2.97, 3.07, 3.24 and 3.45 Å. One O lies 0.71 Å inwards and 0.10 Å sideways from a site of Se, with 1 Cr at 1.97 Å and 2 Mo at 2.01 and 2.04 Å. The two sites are 2.51 Å apart. The Cr and the O are 1.97 Å apart. Its moments are opposed (a broken-symmetry state), so this isn't a true gap between multiplets."}, {"higher_by_eV": {"HSE06": 0.4}, "net_spin_μB": 4, "structure": "One Cr lies 0.07 Å along the normal and 0.29 Å sideways from a site of Mo, with 1 O at 1.95 Å, 5 Se at 2.47, 2.52 (×2) and 2.54 (×2) Å and 4 Mo at 2.98 (×2) and 3.35 (×2) Å. One O lies 0.71 Å inwards and 0.07 Å sideways from a site of Se, with 1 Cr at 1.95 Å and 2 Mo at 2.04 Å. The two sites are 2.52 Å apart. The Cr and the O are 1.96 Å apart. Its moments are opposed (a broken-symmetry state), so this isn't a true gap between multiplets."}]}], "run_times": ["r²SCAN+rVV10 single point in our DFT code (48 atoms): 16 s on 4 vCPUs (AMD EPYC).", "r²SCAN+rVV10 rough relaxations of the search, up to eight in turn, in our DFT code, 20 runs (48 atoms): 85 to 2,432 s each on 4 vCPUs (AMD EPYC 9755).", "relaxations with a learned potential, and not DFT (48 atoms): 3 s on one shared H100.", "r²SCAN+rVV10 single point in our DFT code, 6 runs (108 atoms): 47 to 210 s each on 16 vCPUs (AMD EPYC, AMD EPYC 9755, Intel Xeon 6975P-C).", "r²SCAN+rVV10 relaxation in our DFT code, 12 runs (108 atoms): 208 to 437 s each on 16 vCPUs (AMD EPYC 9755, Intel Xeon 6975P-C).", "HSE06 single point in our DFT code (108 atoms): 20 s on one H200.", "HSE06 relaxation in our DFT code, 12 runs (108 atoms): 15 to 49 s each on one H100.", "HSE06 search for a lower electronic state in our DFT code, 4 runs (108 atoms): 69 to 137 s each on one H100.", "r²SCAN+rVV10 search for a lower electronic state in our DFT code, 4 runs (108 atoms): 565 to 743 s each on 16 vCPUs (AMD EPYC 9755, Intel Xeon 6975P-C).", "screened hybrid single point in our DFT code (108 atoms): 43 s on one H200.", "screened hybrid single point with a search for a lower electronic state in our DFT code, 4 runs (108 atoms): 122 to 175 s each on one H100.", "rev-vdW-DF2 single point in our DFT code (108 atoms): 37 s on 16 vCPUs (AMD EPYC).", "rev-vdW-DF2 relaxation with a search for a lower electronic state in our DFT code, 4 runs (108 atoms): 290 to 788 s each on 16 vCPUs (AMD EPYC 9755, Intel Xeon 6975P-C).", "r²SCAN+rVV10 spin–orbit single point in our DFT code (108 atoms): 20 s on one H200.", "r²SCAN+rVV10 spin–orbit single point with a search for a lower electronic state in our DFT code, 4 runs (108 atoms): 49 to 53 s each on one H100."]}